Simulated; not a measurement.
{"formula": "Hf3Ti2Cu3", "space_group": "Immm", "property": "Bader charges", "method": {"name": "r²SCAN, with Bader's analysis of the density", "program": "our DFT code", "known_error": "In our tests on over 100 crystals, our DFT code's and VASP's mean charges of an element differed by 0.01 e in the median, and by about 0.3 e at most, in perchlorates, where our DFT code's match a calculation with all the electrons."}, "notes": ["Sites are numbered by element in the order of the structure's list, and are given only where an element's atoms differ by 0.05 e or more.", "A Bader charge is not an oxidation state: in a salt it's usually smaller, and in an alloy it also counts how the atoms share the space.", "Our own script averages the atoms' charges, and gives any maximum of the density on a bond between two like atoms of a non-metal or metalloid to those atoms.", "Electrons between the atoms, as in an electride, count as an atom's unless the density has a maximum there.", "The values leave out spin–orbit coupling."], "caution": "The crystal's structure or ground state is in some doubt; see the notes after the results.", "values": {"mean_charges_e": {"Hf": 0.92, "Ti": 0.6, "Cu": -1.32}, "charges_of_unlike_sites_e": {"Hf1": 1.27, "Hf2": 0.74, "Cu1": -1.27, "Cu2": -1.34}, "mean_basin_volumes_Å3": {"Hf": 17.1, "Ti": 14.0, "Cu": 18.5}}, "structure": {"cell": {"a": 3.128, "b": 4.562, "c": 18.889}, "sites": [["Hf", "2a", 0, 0, 0], ["Hf", "4j", 0.5, 0, 0.3737], ["Ti", "4i", 0, 0, 0.2395], ["Cu", "2c", 0.5, 0.5, 0], ["Cu", "4j", 0.5, 0, 0.1253]], "relaxed_in": "r²SCAN", "starting_structure": "a calculated one from the Alexandria database"}, "ground_state": {"method": "r²SCAN", "program": "our DFT code", "energy_above_hull_meV_per_atom": 86, "magnetic_order": "antiferromagnetic"}, "notes_on_the_results": {"notes": ["The remaining notes are on the crystal's structure and ground state.", "Only some starts reach its moments, and DFT often gives such a metal moments that the real one lacks, so this one's may not be real.", "In its magnetic order, a distortion strains the crystal by up to 0.8% and shifts atoms by up to 0.03 Å, which is averaged out in the structure that is given."]}, "run_times": {"this_property": ["Our DFT code, r²SCAN single point with Bader charges (16 atoms, 392 k-points, spin-polarised): 4.0 min on 16 vCPUs (Intel Xeon)."]}}